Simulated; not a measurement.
{"formula": "CaS", "space_group": "Fm-3m", "property": "point defect", "of": {"defect": "Y on Ca's site"}, "method": {"name": "r²SCAN supercell at one k-point, searched from several starting structures in PBEsol, corrected for its size, and set against HSE06's band edges", "program": "VASP 6.6.1, with our DFT code for the band edges and the permittivity, and pydefect 0.10.1 for the correction", "known_error": "Twenty donors' levels were 0.15 eV from measured ones on average, but the seven deeper than 0.1 eV were 0.4 off and the worst 1.4; formation energies were 0.5 eV off for Schottky and Frenkel pairs, nearly all in halides, and a like calculation of neutral oxygen vacancies was 0.8 eV off."}, "notes": ["Charges from +1 to −1 were calculated, in a supercell of 54 atoms whose images lie 12.1 Å apart. There, at one mean-value k-point, away from Γ, VASP relaxed nine defect structures with PBEsol, and then, with r²SCAN, the best at each charge that the defect held. A relaxation stops, often at its first step in the second functional, once it is predicted to gain under 4 meV more in the first or 8 meV in the second, and that gain is counted. One that runs out of steps may have up to 50 meV left. The size correction (after Kumagai and Oba) uses a static permittivity of 10.8.", "The remaining notes are on the crystal's structure and ground state.", "The gap in r²SCAN is typically 20 to 30% too narrow, by our tests."], "caution": "Some of these results are doubtful; see the notes after them.", "values": {"host_band_gap_eV": 3.42, "stable_charges": [1, 0], "transition_levels": [{"charges": "+1/0", "above_valence_band_eV": 3.37, "below_conduction_band_eV": 0.05, "kind": "shallow donor"}], "formation_energy_with_fermi_level_at_valence_band_top_eV": {"+1": -2.96, "0": 0.41}, "formation_energy_with_fermi_level_in_mid_gap_eV": -1.25, "growth_for_these_energies": {"favours_the_defect": "most", "chemical_potentials_from_elements_at_0_K_eV": {"Y": -1.12, "Ca": -1.51}, "in_equilibrium_with": ["solid CaY₂S₃ (structure by analogy)"]}}, "structure": {"cell": {"a": 5.696}, "sites": [["Ca", "4a", 0, 0, 0], ["S", "4b", 0.5, 0.5, 0.5]], "relaxed_in": "r²SCAN", "starting_structure": "a measured one from the Crystallography Open Database"}, "ground_state": {"method": "r²SCAN", "program": "our DFT code", "energy_above_hull_meV_per_atom": 0, "magnetic_order": "none"}, "notes_on_the_results": {"notes": ["Aligned by the mean electrostatic potential, HSE06's valence-band top lies 0.39 eV below r²SCAN's, and its conduction-band bottom 0.22 eV above r²SCAN's, whose gap is 2.81 eV with the supercell's settings. Unless it is said below, a deep level stays put while those edges move, so its depth changes by that edge's shift.", "The level (+1/0) is shallow: no deeper state of its electron was found by a search that began in PBEsol, and a hydrogen-like model with a calculated band mass of 0.42 free-electron masses binds it by roughly 0.05 eV.", "At a charge of +1, it has 6 S at 2.76 Å, where Ca had 6 S at 2.85 Å.", "At a charge of −1 the extra electrons spread widely from each of the search's usual starting structures that settled in PBEsol, whose conduction band lies too low. So three distorted starting structures were relaxed again at a k-point where that band lies 0.29 eV higher. None gave a settled structure with those electrons localised in the gap. A DX centre isn't ruled out.", "With the Fermi level less than 2.96 eV above the valence-band top its energy is below zero, so it would form until it had pushed the Fermi level back.", "Only the nearest neighbours are listed, so longer bonds may be left out. HSE06 often makes so wide a gap too narrow, by a few tenths of an eV or, in the widest, by over 2 eV, so levels may lie further from one edge or both than is given, and one just inside the true gap may be missed. The edges' error also passes into the formation energies of charged states, and of those with a shallow or localised carrier."]}, "run_times": {"this_property": ["Our DFT code, r²SCAN single point (2 atoms, 6×6×6 k-mesh): 4 s on 4 vCPUs (AMD EPYC).", "Our DFT code, HSE06 single point (2 atoms, 6×6×6 k-mesh): 4 s on 16 vCPUs (AMD EPYC).", "Our DFT code, r²SCAN single point with band energies (2 atoms, 7×7×7 k-mesh, bands at 4 k-points): 4 s on 4 vCPUs (AMD EPYC).", "Our DFT code, r²SCAN DFPT Γ-point phonons, permittivity and Born charges with their ground state (2 atoms, 6×6×6 k-mesh, further k-points of its own for the field's response): 8 s on 4 vCPUs (AMD EPYC).", "pydefect, finite-size charge corrections, 9 runs: 2 to 3 s each on 4 vCPUs, summing to 19 s.", "Its runs, timed or not, include those on the perfect crystal, and any on an element, but not those behind its hull of competing phases."]}}